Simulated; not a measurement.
{"formula": "HfMnAl5", "space_group": "P4/mmm", "property": "magnetic ground state among collinear orders", "method": {"name": "r²SCAN", "program": "dft", "known_error": "On metals of V to Ni other than oxides and halides in our tests, it told rightly whether a magnet has a net moment or is an antiferromagnet in 82 of 96, made strong magnets' net moments 14% too large on average, and gave moments to 13 of 22 that have no magnetic order. Its competing phases and elements may have used any of our builds. Put on one zero, their energies agreed within 0.13 meV per atom in nine of ten, but about one magnetic run in fifty ended in another state."}, "notes": ["The moments are spins alone, and a site's is that within a sphere whose radius is about 0.4 of its atom's shortest bond.", "The values with spin–orbit coupling rest on a further run, with no atom moved and the spins started along c. All the others leave it out.", "Plain r²SCAN's moments in the antiferromagnetic metals that we tested were about right where the measured ones are large, but 1 to 2 μB too high where those are about 2 μB or less. Plain r²SCAN also gives moments, small or large, to many metals that have no magnetic order."], "caution": "Some of these results are doubtful; see the notes after them.", "structure": {"cell": {"a": 4.18, "c": 6.639}, "sites": [["Hf", "1a", 0, 0, 0], ["Mn", "1b", 0, 0, 0.5], ["Al", "1c", 0.5, 0.5, 0], ["Al", "4i", 0, 0.5, 0.3017]], "relaxed_in": "r²SCAN", "starting_structure": "a calculated one from the Alexandria database"}, "values": {"magnetic_order": "antiferromagnetic", "kind_of_order_is_decided_in_this_method": true, "net_moment_μB_per_formula_unit": 0.0, "site_moments_μB": {"Mn": [2.33, -2.33]}, "with_spin_orbit": {"sizes_of_spin_moments_μB": {"Mn": 2.28}}, "without_it_on_the_same_k_points": {"sizes_of_spin_moments_μB": {"Mn": 2.29}}, "list_of_orders": [{"order": "the ground state's order (spins opposed in all of the Mn–Mn pairs at 4.17 Å and all at 6.66 Å)", "energy_meV_per_magnetic_atom": -141}, {"order": "spins opposed in all of the Mn–Mn pairs at 4.17 Å and half at 6.66 Å", "energy_meV_per_magnetic_atom": -112}, {"order": "spins opposed in all of the Mn–Mn pairs at 4.17 Å and none at 6.66 Å", "energy_meV_per_magnetic_atom": -88}, {"order": "spins opposed in half of the Mn–Mn pairs at 4.17 Å and none at 6.66 Å", "energy_meV_per_magnetic_atom": -18.7}, {"order": "parallel spins", "energy_meV_per_magnetic_atom": 0}]}, "ground_state": {"method": "r²SCAN", "program": "dft", "energy_above_hull_meV_per_atom": 66}, "notes_on_the_results": {"notes": ["By their coarse meshes of k-points, the list's energies can be several meV off.", "Spins are opposed in all of the Mn–Mn pairs at 4.18 Å and in none at 5.91 Å. The spins form alternating (111) layers, 2.7 Å apart.", "This is the lowest state found from 12 collinear starts. The list's distances and energies, per Mn, are from rougher runs with fewer k-points, on the structure relaxed from parallel spins. With the two compared states relaxed and with the full k-points, this state lies 141 meV per Mn below parallel spins. The list leaves out further states, from +19.6 up."]}}